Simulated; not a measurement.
{"material": "amorphous SiO₂/largely crystalline HfO₂ with an oxide layer of 75% V and 25% Tc", "family": "dipole layers between amorphous silica and largely crystalline hafnia", "design": {"dopant": "Tc", "codopant": "V", "share": 75}, "added_cations_1e14_per_cm2": {"Tc": 1.81, "V": 5.44}, "method": "Learned potentials made this structure. NEP89 quenched the two films, and PET-MAD relaxed them, and then, with every mass set to 25 u, melted the middle of the stack at 5000 K, held it at 3200 K for 4.5 ps, cooled it to 1400 K in 9 ps and then to 100 K, and relaxed it. r²SCAN at 500 eV (PAW, Γ point, dipole correction) then relaxed it for up to 12 steps, towards 0.12 eV/Å. Atoms tagged 0 stayed where the potentials put them, and those tagged 2 moved as one body. The undoped stacks' and crystalline oxides' values were calculated beforehand in the DFT code, with the same PAW files. A threshold shift is the vacuum step of a blank, which is the same stack with a layer of HfO₂, less this stack's. In trials with Tc alone, no chain of bonds joined the silica to the hafnia in 8 of 11 cells. The shift of such a cell is that of two separate faces with the oxide between them, and not of a bonded gate stack.", "check_against_measurements": "This method missed its check: for six elements, differences between mean shifts were 0.32 V off, where 0.25 was allowed and predicting no change gives 0.44. That supports a large change's direction, and not its size. The other quantities are unchecked. No measured shift was compared for Tc. No measured shift was compared for V.", "limits": "There is no silicon channel, gate metal or fixed charge, and the layer was put at the interface by hand. The potentials have no explicit long-range electrostatics. PET-MAD's energies favour large dipoles more than r²SCAN's do, so it probably exaggerates differences between layers. The slab's free faces can set its gap. The melt's height is fixed by an assumed volume for each oxide, which the added thickness mostly repeats.", "note": "This is one small glass. Its step scatters from glass to glass by 0.6 to 1.2 V, depending on the layer, so only the mean of many is a prediction. A state's shares are as the DFT code divides it among the atoms, and another division would give other shares.", "zero_of_the_shifts": "The blank only adds HfO₂ to HfO₂, which should shift nothing, yet its vacuum step lies 0.26 ± 0.05 V from that of the stack with no layer, for an unknown cause. So the zero of these shifts is unsure by about that much, and those from the blank were mostly more negative than the measured ones. This layer's mean shift is negative from the blank and positive from the stack with no layer, so the calculation doesn't show which way it moves a threshold.", "r2SCAN": {"vacuum_step_hafnia_less_silica_eV": -0.656, "slab_gap_eV": 0.555, "highest_filled_state_shares": {"Si": 0.0, "O": 0.96, "Hf": 0.04, "Tc": 0.0, "V": 0.0}, "lowest_empty_state_shares": {"Si": 0.01, "O": 0.46, "Hf": 0.0, "Tc": 0.48, "V": 0.06}, "threshold_shift_V": -1.176, "largest_force_left_eV_per_angstrom": 0.549, "dopants": {"Tc": {"effective_coordination_number": 4.22, "oxygen_bond_angstrom": 1.755, "share_of_its_oxygens_on_Si": 0.11, "share_of_its_oxygens_on_Hf": 0.22}, "V": {"effective_coordination_number": 3.61, "oxygen_bond_angstrom": 1.706, "share_of_its_oxygens_on_Si": 0.27, "share_of_its_oxygens_on_Hf": 0.41}}, "Si_O_Si_bridges": 41, "oxygens_on_one_Si": 14, "O_O_bonds": 0}, "structure_from_the_learned_potentials": {"cell_angstrom": [10.5, 10.5, 31.0], "elements": "Si O O O O Si O Si O O O O O O O O Si O O O O Si Si O Si Si Si Si O O O O O O O O O Si O O O Si Si O O O Si O Si Si Si Si O O Si O O O O O O O Si Si O O Si Si O Si O O Hf O O O Hf O O Hf O Hf Hf Hf O O O Hf Hf Hf O O O O O O O O O O O Hf O Hf Hf O O O Hf Hf O Hf O Hf O O O O O Hf Hf O O O O O Hf O O O O Hf Hf O Hf O O O O O O O Hf Hf O O O Tc O O O O O Tc V O V O O V O V O O O O O V O O V O O O", "tags": "111110011001101000000000011101110111111111001001100110110110101100000001212111111121211212121212122122221121111111212222212221112212211122221222111111111111111111111111111111", "positions_angstrom": [[2.675, 10.034, 11.269], [7.202, 4.981, 11.883], [10.17, 9.483, 12.867], [2.879, 8.432, 11.605], [4.022, 0.064, 10.541], [8.188, 0.898, 7.015], [1.486, 5.811, 5.366], [7.478, 1.081, 13.6], [2.717, 4.137, 15.565], [5.612, 6.841, 7.362], [10.018, 4.666, 8.625], [8.264, 2.79, 10.656], [8.388, 3.911, 19.919], [2.063, 1.444, 7.986], [8.898, 9.279, 10.467], [3.98, 1.221, 6.037], [5.26, 0.381, 6.608], [0.76, 6.857, 7.681], [5.217, 0.581, 8.208], [10.128, 4.132, 6.119], [8.543, 2.496, 7.341], [6.962, 6.324, 8.161], [1.515, 7.2, 6.275], [6.756, 0.891, 6.203], [4.861, 9.972, 9.317], [1.128, 4.971, 11.575], [9.839, 2.423, 10.751], [9.166, 10.1, 11.826], [9.312, 0.175, 6.041], [2.075, 5.537, 17.755], [5.408, 8.461, 12.496], [3.788, 7.087, 14.104], [3.102, 7.544, 6.489], [0.394, 6.241, 12.281], [7.044, 2.506, 13.006], [1.182, 2.46, 14.186], [6.269, 9.406, 9.914], [2.92, 4.265, 17.219], [1.5, 10.322, 10.176], [10.398, 1.78, 9.372], [6.362, 5.633, 9.465], [7.098, 3.35, 11.648], [1.259, 4.335, 6.079], [4.125, 8.691, 8.624], [1.532, 5.491, 10.051], [7.865, 5.227, 7.295], [2.407, 1.551, 6.356], [0.392, 4.959, 14.567], [1.676, 3.984, 14.296], [0.943, 5.465, 8.502], [9.067, 4.085, 7.374], [7.748, 9.17, 9.319], [4.662, 6.066, 11.467], [0.387, 9.993, 7.905], [10.385, 6.317, 13.836], [8.87, 1.272, 14.494], [1.448, 0.438, 5.66], [9.945, 1.143, 11.784], [5.644, 3.518, 10.873], [7.754, 7.709, 8.594], [0.181, 3.653, 11.323], [8.077, 10.421, 8.36], [5.871, 5.165, 10.913], [0.859, 8.559, 15.89], [0.643, 8.482, 5.722], [5.111, 9.277, 6.283], [0.287, 9.986, 6.282], [4.492, 8.036, 7.167], [2.027, 2.975, 5.622], [0.948, 0.635, 8.906], [1.867, 4.512, 7.582], [2.188, 4.469, 12.749], [8.384, 9.746, 24.096], [3.833, 6.283, 22.062], [4.503, 9.739, 25.582], [5.828, 2.775, 21.996], [7.63, 9.991, 20.207], [3.049, 4.662, 20.187], [6.594, 1.41, 20.093], [8.768, 7.561, 18.234], [5.723, 9.654, 20.986], [1.611, 6.101, 19.629], [0.549, 0.984, 25.193], [0.705, 0.618, 13.66], [7.268, 0.997, 23.812], [2.589, 7.781, 20.098], [0.114, 8.596, 17.336], [5.8, 0.992, 25.206], [4.13, 8.127, 21.229], [3.141, 6.23, 24.102], [8.771, 6.413, 13.719], [1.694, 9.732, 25.62], [1.947, 0.234, 17.584], [4.503, 6.234, 25.583], [0.549, 4.258, 19.774], [1.695, 6.229, 25.62], [9.99, 1.162, 17.224], [6.948, 6.246, 25.634], [1.698, 2.731, 25.619], [8.574, 6.068, 22.006], [4.553, 4.49, 23.618], [0.551, 7.983, 25.197], [4.549, 0.987, 23.621], [0.55, 4.482, 25.196], [0.099, 10.328, 18.699], [7.286, 1.124, 16.803], [4.506, 2.742, 25.575], [0.61, 6.157, 21.558], [4.503, 4.418, 21.521], [9.719, 7.649, 21.378], [9.155, 0.941, 19.928], [10.267, 0.816, 21.518], [5.936, 4.331, 20.101], [9.813, 4.413, 21.412], [9.796, 0.996, 23.609], [3.296, 2.719, 21.936], [9.8, 7.991, 23.613], [4.553, 7.982, 23.624], [9.753, 9.746, 25.567], [5.8, 4.492, 25.208], [8.386, 6.246, 24.101], [0.544, 2.71, 21.758], [7.271, 7.994, 23.816], [6.949, 2.743, 25.628], [6.946, 9.743, 25.625], [7.07, 6.182, 18.16], [1.959, 2.894, 20.22], [0.148, 9.375, 20.604], [2.022, 0.982, 23.805], [9.754, 6.24, 25.575], [8.422, 2.779, 22.001], [8.384, 2.746, 24.097], [3.139, 9.733, 24.103], [6.814, 5.189, 15.208], [4.824, 0.974, 21.494], [8.015, 7.979, 20.159], [9.798, 4.494, 23.612], [2.026, 7.981, 23.812], [7.271, 4.499, 23.817], [2.022, 4.482, 23.806], [3.849, 1.663, 19.782], [9.756, 2.742, 25.569], [5.802, 7.989, 25.21], [3.139, 2.734, 24.098], [6.452, 7.928, 15.075], [6.294, 0.42, 14.497], [7.714, 0.03, 12.4], [6.476, 9.619, 15.85], [2.336, 0.31, 12.616], [1.226, 1.015, 19.953], [4.519, 4.582, 17.616], [2.499, 2.886, 18.038], [8.59, 9.87, 21.986], [3.469, 0.843, 18.145], [7.12, 3.028, 20.631], [4.431, 1.324, 16.867], [3.976, 7.829, 15.716], [4.775, 7.053, 17.003], [8.618, 9.598, 18.392], [5.44, 5.956, 18.357], [3.403, 9.904, 21.977], [4.17, 7.512, 12.408], [4.153, 9.888, 18.673], [5.055, 6.89, 19.684], [8.39, 9.47, 15.728], [0.419, 7.538, 14.736], [6.296, 9.33, 17.483], [7.668, 6.516, 15.087], [10.184, 6.887, 19.364], [4.499, 9.418, 15.55], [8.732, 0.65, 16.232], [0.904, 10.042, 15.268], [2.386, 8.052, 16.261], [8.743, 6.687, 16.389]]}, "structure_after_r2SCAN": {"cell_angstrom": [10.5, 10.5, 31.0], "elements": "Si O O O O Si O Si O O O O O O O O Si O O O O Si Si O Si Si Si Si O O O O O O O O O Si O O O Si Si O O O Si O Si Si Si Si O O Si O O O O O O O Si Si O O Si Si O Si O O Hf O O O Hf O O Hf O Hf Hf Hf O O O Hf Hf Hf O O O O O O O O O O O Hf O Hf Hf O O O Hf Hf O Hf O Hf O O O O O Hf Hf O O O O O Hf O O O O Hf Hf O Hf O O O O O O O Hf Hf O O O Tc O O O O O Tc V O V O O V O V O O O O O V O O V O O O", "tags": "111110011001101000000000011101110111111111001001100110110110101100000001212111111121211212121212122122221121111111212222212221112212211122221222111111111111111111111111111111", "positions_angstrom": [[2.653, 9.951, 11.235], [6.947, 4.831, 11.923], [10.122, 9.398, 12.836], [2.764, 8.317, 11.421], [4.014, 0.021, 10.561], [8.188, 0.898, 7.015], [1.486, 5.811, 5.366], [7.356, 0.955, 13.625], [2.707, 4.042, 15.402], [5.612, 6.841, 7.362], [10.018, 4.666, 8.625], [8.19, 2.728, 10.668], [8.044, 3.97, 19.634], [2.063, 1.444, 7.986], [8.876, 9.253, 10.457], [3.98, 1.221, 6.037], [5.26, 0.381, 6.608], [0.76, 6.857, 7.681], [5.217, 0.581, 8.208], [10.128, 4.132, 6.119], [8.543, 2.496, 7.341], [6.962, 6.324, 8.161], [1.515, 7.2, 6.275], [6.756, 0.891, 6.203], [4.861, 9.972, 9.317], [1.096, 4.891, 11.515], [9.763, 2.366, 10.758], [9.094, 10.035, 11.837], [9.312, 0.175, 6.041], [1.82, 5.456, 17.506], [5.243, 8.17, 12.356], [3.466, 6.808, 13.846], [3.102, 7.544, 6.489], [0.42, 6.189, 12.228], [6.866, 2.328, 12.949], [1.105, 2.367, 14.085], [6.267, 9.415, 9.911], [2.748, 4.216, 17.047], [1.486, 10.336, 10.179], [10.363, 1.744, 9.388], [6.396, 5.602, 9.466], [6.951, 3.208, 11.612], [1.259, 4.335, 6.079], [4.125, 8.691, 8.624], [1.54, 5.443, 10.031], [7.865, 5.227, 7.295], [2.407, 1.551, 6.356], [0.395, 4.86, 14.487], [1.65, 3.869, 14.174], [0.943, 5.465, 8.502], [9.067, 4.085, 7.374], [7.737, 9.166, 9.306], [4.438, 5.841, 11.246], [0.387, 9.993, 7.905], [10.344, 6.184, 13.752], [8.665, 1.118, 14.591], [1.448, 0.438, 5.66], [9.843, 1.092, 11.81], [5.584, 3.357, 10.686], [7.754, 7.709, 8.594], [0.083, 3.624, 11.297], [8.077, 10.421, 8.36], [5.744, 5.009, 10.799], [0.696, 8.47, 15.799], [0.643, 8.482, 5.722], [5.111, 9.277, 6.283], [0.287, 9.986, 6.282], [4.492, 8.036, 7.167], [2.027, 2.975, 5.622], [0.948, 0.635, 8.906], [1.867, 4.512, 7.582], [2.164, 4.334, 12.64], [8.011, 9.763, 23.843], [3.468, 6.315, 21.783], [4.131, 9.756, 25.329], [5.47, 2.826, 21.645], [7.348, 10.066, 19.961], [2.727, 4.665, 19.926], [6.414, 1.491, 19.759], [8.49, 7.585, 17.95], [5.478, 9.741, 20.8], [1.292, 6.09, 19.347], [0.177, 1.002, 24.94], [0.667, 0.51, 13.618], [6.896, 1.014, 23.56], [2.283, 7.786, 19.792], [-0.16, 8.566, 17.175], [5.428, 1.009, 24.953], [3.793, 8.136, 20.947], [2.768, 6.247, 23.849], [8.732, 6.05, 13.563], [1.322, 9.749, 25.367], [1.798, 0.12, 17.485], [4.131, 6.251, 25.33], [0.23, 4.249, 19.522], [1.323, 6.247, 25.368], [9.891, 1.188, 17.154], [6.576, 6.263, 25.381], [1.326, 2.748, 25.366], [8.211, 6.091, 21.715], [4.181, 4.507, 23.365], [0.179, 8.0, 24.944], [4.177, 1.004, 23.368], [0.178, 4.5, 24.943], [-0.02, 10.278, 18.565], [7.268, 1.562, 16.932], [4.134, 2.759, 25.322], [0.276, 6.156, 21.291], [4.136, 4.447, 21.299], [9.375, 7.649, 21.142], [8.972, 0.894, 19.736], [10.045, 0.762, 21.344], [5.617, 4.523, 19.859], [9.489, 4.441, 21.145], [9.424, 1.014, 23.356], [2.931, 2.754, 21.702], [9.428, 8.008, 23.36], [4.181, 7.999, 23.371], [9.381, 9.763, 25.314], [5.428, 4.509, 24.955], [8.014, 6.263, 23.849], [0.178, 2.711, 21.499], [6.899, 8.011, 23.563], [6.577, 2.76, 25.375], [6.574, 9.761, 25.372], [6.833, 6.166, 17.968], [1.642, 2.888, 19.989], [-0.096, 9.309, 20.393], [1.65, 0.999, 23.552], [9.382, 6.258, 25.322], [8.046, 2.807, 21.729], [8.012, 2.764, 23.844], [2.767, 9.75, 23.85], [6.874, 4.697, 15.115], [4.477, 0.962, 21.278], [7.745, 8.098, 19.806], [9.426, 4.511, 23.359], [1.654, 7.998, 23.559], [6.898, 4.516, 23.564], [1.65, 4.499, 23.554], [3.619, 1.727, 19.562], [9.384, 2.759, 25.316], [5.43, 8.007, 24.958], [2.766, 2.751, 23.845], [6.448, 7.538, 14.643], [6.12, 0.303, 14.51], [7.636, -0.125, 12.452], [6.238, 9.154, 15.37], [2.312, 0.131, 12.634], [1.044, 0.957, 19.836], [4.314, 4.552, 17.493], [2.267, 2.826, 17.82], [8.295, 9.859, 21.728], [3.309, 0.878, 17.908], [6.862, 3.033, 20.399], [4.147, 1.354, 16.546], [3.635, 7.567, 15.461], [4.576, 6.855, 16.555], [8.32, 9.754, 17.985], [5.317, 5.703, 18.466], [3.074, 9.926, 21.687], [3.961, 7.276, 12.2], [4.15, 10.016, 18.467], [4.783, 6.966, 19.408], [8.005, 9.422, 15.512], [0.213, 7.452, 14.662], [6.03, 9.144, 17.026], [7.601, 6.08, 14.891], [9.837, 6.847, 19.101], [4.346, 9.107, 15.053], [8.462, 0.664, 16.458], [0.845, 9.941, 15.205], [2.174, 7.947, 16.27], [8.564, 6.536, 16.203]]}, "run_times": ["melt and quench of 2 cells with the learned potential PET-MAD, 64 runs (174 atoms): 2,580 to 5,944 s each on 4 vCPUs (AMD EPYC, Intel Xeon).", "r²SCAN relaxation, 127 runs (174 atoms): 127 to 1,290 s each on 16 vCPUs (AMD EPYC, Intel Xeon).", "HSE06 single point, 4 runs (174 atoms): 1,443 to 2,003 s each on 16 vCPUs (Intel Xeon)."]}